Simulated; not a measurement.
{"formula": "Mg2Rh2Ge", "space_group": "Immm", "property": "electric field gradients and quadrupole couplings", "method": {"name": "r²SCAN", "program": "dft", "known_error": "In our tests on 74 crystals, 83 quadrupole couplings of various elements lay typically 10% from the measured ones, and within 25% four times in five, though small ones can be far off."}, "notes": ["The gradients are for atoms at rest. Vzz is the tensor's principal value of largest size. A coupling is the size of eQVzz/h, for the isotope's tabulated quadrupole moment Q (Stone, IAEA, INDC(NDS)-0833, 2021)."], "caution": "Some of these results are doubtful; see the notes after them.", "values": {"sites": {"Mg": {"Vzz_1e21_V_per_m2": -1.25, "asymmetry": 0.49, "Vzz_axis": "along c (towards a neighbouring Mg)", "isotope": "25Mg", "quadrupole_coupling_size_MHz": 6.0, "highest_NQR_line_MHz": 1.73}, "Rh": {"Vzz_1e21_V_per_m2": -12.2, "asymmetry": 0.13}, "Ge": {"Vzz_1e21_V_per_m2": 21.7, "asymmetry": 0.51, "isotope": "73Ge", "quadrupole_coupling_size_MHz": 103, "highest_NQR_line_MHz": 16.8}}}, "structure": {"cell": {"a": 3.777, "b": 5.615, "c": 7.933}, "sites": [["Mg", "4i", 0, 0, 0.3027], ["Rh", "4g", 0, 0.2584, 0], ["Ge", "2b", 0, 0.5, 0.5]], "relaxed_in": "r²SCAN", "starting_structure": "a calculated one from the Alexandria database"}, "ground_state": {"method": "r²SCAN", "program": "dft", "energy_above_hull_meV_per_atom": 68, "magnetic_order": "none"}, "notes_on_the_results": {"notes": ["At Rh and Ge, a coarser mesh of k-points may change the gradient by up to a quarter, or by 0.04 × 10²¹ V/m² where it is small.", "The remaining notes are on the crystal's structure and ground state.", "Another structure of this formula, one from OQMD in space group P4/mbm, lies 44 meV per atom below the crystal."]}, "run_times": {"this_property": ["r²SCAN single point with electric field gradients (5 atoms, 5,184 k-points): 12 s on 16 vCPUs (Intel Xeon).", "r²SCAN single point with electric field gradients (5 atoms, 2,304 k-points): 15 s on 4 vCPUs (AMD EPYC).", "Together these used 4.2 vCPU-minutes."]}}